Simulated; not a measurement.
{"material": "CuAu(101) on LaScO₃(100) (orthorhombic perovskite structure)", "family": "metal films on oxides and halides", "design": {"metal": "CuAu(101)", "substrate": "LaScO3(100)"}, "interface": "CuAu(101) on LaScO₃(100) (orthorhombic perovskite structure)", "metal_structure": "L1₀", "model": "A clean film on a clean face, at 0 K. It is strained to a common cell with at least six of its atoms to a layer, and never to a smaller one or a multiple of that, even where the two lattices match, so it usually meets the face at many different sites. The work of adhesion is the work to part them, or twice the metal's surface energy if that is less. The contact angle follows from it by the Young–Dupré equation.", "method": "r²SCAN+rVV10 with PAW at 450 eV, in the DFT code. The learned potential PET-MAD searched for the face's reconstruction and the film's placing, and DFT relaxed the lowest that it found, with the ceramic's lower half held and the film's outer layers rigid. There is no dipole correction. Each material's crystal and surface energy, and an insulator's band edges, were calculated once beforehand, and aren't among this design's timed runs.", "check_against_measurements": {"summary": "The work of adhesion was compared with published wetting, mostly read at second hand (Harding 1970, Ogino 1973, Li 1992, Gladkikh 2015, and others). Nearly all is of liquid drops, whose works were divided by 0.78, the median ratio of the liquids' measured tensions to the calculated surface energies. On 46 pairs, changes were 0.73 J/m² off, against 0.84 for predicting none, but changes of substrate alone were no better than predicting none, and Fe, Co and Ni on silica came out about 1 J/m² too low. So the least change is supported only for a change of metal. A single contact angle, fitted to all pairs, does better, at 0.60. Pairs that reacted in the laboratory were left out, though some are allowed here, such as Ti on MgO. The angle was not scored, and the height and the barrier are unchecked. Three pairs that were found later, on Y₂O₃ and BaTiO₃, were missed by 0.4 to 0.6 J/m², and leave those figures nearly as they are. Only 16 of the listed crystals were compared, so the rest are unchecked, as are films of Sb, Bi and compounds.", "properties": {"work of adhesion": {"bar": "missed, with an error in a change of 0.73 J/m² where at most 0.45 was allowed, and 73% of signs right where 80% were needed", "least_change_taken_as_resolved": "0.8 J/m²"}}, "failed": {"a work of adhesion's change between two substrates": "an error in a change of 0.68 J/m², against a bar of 0.45 and 0.60 for predicting no change"}}, "warnings": ["The film is perfectly ordered, and none of its elements is let gather at a face. Its contact angle is only formal."], "work_of_adhesion_J_per_m2": 1.06, "work_to_part_J_per_m2": 1.06, "work_to_part_before_sides_relax_J_per_m2": 1.25, "work_to_part_by_PET_MAD_J_per_m2": 0.68, "given_back_as_sides_relax_J_per_m2": {"film": 0.08, "ceramic": 0.11}, "contact_angle_degrees": 104, "metal_surface_energy_J_per_m2": 1.41, "ceramic_surface_energy_mean_of_both_faces_J_per_m2": 1.45, "first_layer_above_highest_ceramic_atom_angstrom": 2.05, "first_layer_to_nearest_ceramic_atom": {"Au–O": {"least_angstrom": 2.26, "mean_angstrom": 2.93, "film_atoms": 7, "film_atoms_near_the_least": 2, "near_means_within_angstrom": 0.35}, "Au–La": {"least_angstrom": 3.37, "mean_angstrom": 3.62, "film_atoms": 7, "film_atoms_near_the_least": 6, "near_means_within_angstrom": 0.35}, "Au–Sc": {"least_angstrom": 3.14, "mean_angstrom": 3.63, "film_atoms": 7, "film_atoms_near_the_least": 3, "near_means_within_angstrom": 0.35}, "Cu–O": {"least_angstrom": 1.95, "mean_angstrom": 2.82, "film_atoms": 7, "film_atoms_near_the_least": 2, "near_means_within_angstrom": 0.35}, "Cu–La": {"least_angstrom": 3.06, "mean_angstrom": 3.64, "film_atoms": 7, "film_atoms_near_the_least": 3, "near_means_within_angstrom": 0.35}, "Cu–Sc": {"least_angstrom": 3.2, "mean_angstrom": 3.68, "film_atoms": 7, "film_atoms_near_the_least": 4, "near_means_within_angstrom": 0.35}}, "in_the_top_angstrom_of_a_cell_of_the_bare_face": "4 O, 1 La and 2 Sc", "area_angstrom2": 91.4, "film_principal_strains": [0.058, -0.0434], "angle_as_laid_between_film_shortest_in_plane_bond_and_face_shortest_repeat_degrees": 0.0, "k_mesh": [5, 2, 1], "electron_barrier_with_HSE06_edges_eV": 2.85, "ceramic_HSE06_gap_on_its_mesh_eV": 5.86, "barrier_range_over_the_middle_atoms_eV": 0.21, "barrier_definition": "The bulk's HSE06 conduction edge, lined up on the electrostatic potential at the slab's middle atoms, less the slab's r²SCAN+rVV10 Fermi level. The range is the span of those atoms' line-ups. That span is between single sites of a thin, relaxed slab, and isn't the mean's error. In 173 test designs the innermost atoms alone moved the mean by at most about 0.25 eV.", "bulk_HSE06_and_r2SCAN_edges_seconds_on_16_CPUs": 309, "crystals": ["LaScO₃ is indexed in Pnma, with a = 5.776 Å, b = 8.071 Å, c = 5.665 Å, as DFT relaxed it. It started from the Crystallography Open Database's entry 1532823, which PET-MAD relaxed first.", "CuAu is indexed in P4/mmm, with a = 2.845 Å, c = 3.533 Å, as DFT relaxed it. It started from the Crystallography Open Database's entry 9004223, which PET-MAD relaxed first."], "structure_relaxed_by_PET_MAD": {"cell_angstrom": [[0.0, 5.665, 0.0], [-16.143, 0.0, 0.0], [0.0, 0.0, 30.328]], "elements": ["O", "O", "O", "O", "La", "La", "O", "O", "Sc", "Sc", "Sc", "Sc", "O", "O", "La", "La", "O", "O", "O", "O", "O", "O", "O", "O", "La", "La", "O", "O", "Sc", "Sc", "Sc", "Sc", "O", "O", "La", "La", "O", "O", "O", "O", "O", "O", "O", "O", "La", "La", "O", "O", "Sc", "Sc", "Sc", "Sc", "O", "O", "La", "La", "O", "O", "O", "O", "O", "O", "O", "O", "La", "La", "O", "O", "Sc", "Sc", "Sc", "Sc", "O", "O", "La", "La", "O", "O", "O", "O", "Cu", "Cu", "Cu", "Cu", "Cu", "Cu", "Cu", "Au", "Au", "Au", "Au", "Au", "Au", "Au", "Cu", "Cu", "Cu", "Cu", "Cu", "Cu", "Cu", "Au", "Au", "Au", "Au", "Au", "Au", "Au", "Cu", "Cu", "Cu", "Cu", "Cu", "Cu", "Cu", "Au", "Au", "Au", "Au", "Au", "Au", "Au", "Cu", "Cu", "Cu", "Cu", "Cu", "Cu", "Cu", "Au", "Au", "Au", "Au", "Au", "Au", "Au"], "positions_angstrom": [[-4.155, 0.891, 5.501], [-12.227, 0.891, 5.501], [-7.952, 0.891, 5.5], [-16.024, 0.891, 5.5], [-2.018, 0.109, 6.211], [-10.09, 0.109, 6.211], [-6.054, 3.338, 6.114], [-14.126, 3.338, 6.114], [-16.042, 2.668, 6.434], [-7.97, 2.668, 6.434], [-4.138, 2.668, 6.433], [-12.209, 2.668, 6.433], [-2.018, 2.457, 6.499], [-10.09, 2.457, 6.499], [-6.055, 5.635, 6.536], [-14.126, 5.635, 6.536], [-3.653, 4.466, 7.526], [-11.725, 4.466, 7.526], [-0.382, 4.466, 7.526], [-8.454, 4.466, 7.526], [-4.447, 1.719, 8.154], [-12.518, 1.719, 8.154], [-7.659, 1.718, 8.153], [-15.73, 1.718, 8.153], [-2.019, 2.933, 8.971], [-10.09, 2.933, 8.971], [-6.054, 5.099, 9.076], [-14.125, 5.099, 9.076], [-16.12, 5.636, 9.234], [-8.049, 5.636, 9.234], [-4.059, 5.636, 9.233], [-12.13, 5.636, 9.233], [-2.018, 0.529, 9.326], [-10.09, 0.529, 9.326], [-6.054, 2.774, 9.602], [-14.125, 2.774, 9.602], [-3.618, 3.99, 10.446], [-11.69, 3.99, 10.446], [-0.418, 3.99, 10.446], [-8.489, 3.99, 10.446], [-4.422, 1.147, 11.0], [-12.491, 1.147, 10.992], [-7.673, 1.155, 10.987], [-15.739, 1.152, 10.978], [-2.023, 5.622, 11.839], [-10.098, 5.616, 11.839], [-6.049, 3.37, 11.996], [-14.117, 3.362, 12.013], [-0.015, 2.818, 12.18], [-8.081, 2.822, 12.193], [-4.024, 2.829, 12.195], [-12.091, 2.82, 12.195], [-2.02, 2.284, 12.368], [-10.084, 2.279, 12.388], [-6.058, 0.078, 12.432], [-14.123, 0.081, 12.431], [-3.628, 4.574, 13.302], [-11.694, 4.549, 13.322], [-0.387, 4.581, 13.244], [-8.451, 4.605, 13.235], [-4.424, 1.725, 13.974], [-12.493, 1.679, 13.943], [-7.64, 1.686, 13.931], [-15.723, 1.672, 13.9], [-2.035, 2.823, 14.854], [-10.126, 2.802, 14.866], [-6.04, 5.182, 14.809], [-14.127, 5.202, 14.814], [-0.073, 5.557, 14.967], [-8.142, 5.56, 14.973], [-3.953, 5.596, 15.021], [-12.048, 5.57, 15.044], [-1.997, 0.52, 15.161], [-10.084, 0.486, 15.2], [-6.057, 2.907, 15.361], [-14.144, 2.896, 15.302], [-3.799, 3.865, 16.071], [-11.982, 3.779, 16.03], [-0.192, 3.764, 15.898], [-8.252, 3.757, 15.868], [-0.884, 6.211, 18.22], [-14.835, 7.7, 18.254], [-3.414, 10.029, 17.958], [-7.845, 7.024, 18.235], [-5.591, 8.539, 18.356], [-10.168, 5.468, 18.184], [-12.346, 9.49, 17.97], [-3.244, 7.216, 18.12], [-0.95, 8.921, 18.18], [-5.612, 5.858, 17.957], [-10.139, 8.097, 18.244], [-7.852, 9.821, 18.159], [-12.514, 6.617, 18.02], [-14.746, 4.912, 18.18], [-1.829, 7.781, 20.347], [-15.688, 9.42, 20.39], [-4.176, 6.115, 20.323], [-8.724, 8.638, 20.396], [-6.431, 10.223, 20.312], [-11.103, 6.96, 20.389], [-13.336, 5.403, 20.353], [-1.868, 4.962, 20.318], [-15.656, 6.555, 20.464], [-4.113, 9.008, 20.405], [-8.758, 5.768, 20.412], [-6.436, 7.346, 20.478], [-11.066, 9.836, 20.352], [-13.35, 8.264, 20.34], [-0.442, 5.429, 22.612], [-14.279, 7.048, 22.612], [-2.748, 9.475, 22.612], [-7.36, 6.238, 22.612], [-5.054, 7.857, 22.612], [-9.666, 10.284, 22.612], [-11.973, 8.666, 22.612], [-2.748, 6.643, 22.612], [-0.442, 8.261, 22.612], [-5.054, 5.024, 22.612], [-9.667, 7.452, 22.612], [-7.36, 9.071, 22.612], [-11.973, 5.834, 22.612], [-14.279, 9.88, 22.612], [-1.349, 7.021, 24.828], [-15.186, 8.639, 24.828], [-3.656, 5.402, 24.828], [-8.268, 7.83, 24.828], [-5.962, 9.449, 24.828], [-10.574, 6.212, 24.828], [-12.88, 10.258, 24.828], [-1.349, 9.853, 24.828], [-15.186, 5.807, 24.828], [-3.656, 8.235, 24.828], [-8.268, 4.998, 24.828], [-5.962, 6.616, 24.828], [-10.574, 9.044, 24.828], [-12.88, 7.426, 24.828]]}, "structure_relaxed_by_DFT": {"cell_angstrom": [[0.0, 5.665, 0.0], [-16.143, 0.0, 0.0], [0.0, 0.0, 30.328]], "elements": ["O", "O", "O", "O", "La", "La", "O", "O", "Sc", "Sc", "Sc", "Sc", "O", "O", "La", "La", "O", "O", "O", "O", "O", "O", "O", "O", "La", "La", "O", "O", "Sc", "Sc", "Sc", "Sc", "O", "O", "La", "La", "O", "O", "O", "O", "O", "O", "O", "O", "La", "La", "O", "O", "Sc", "Sc", "Sc", "Sc", "O", "O", "La", "La", "O", "O", "O", "O", "O", "O", "O", "O", "La", "La", "O", "O", "Sc", "Sc", "Sc", "Sc", "O", "O", "La", "La", "O", "O", "O", "O", "Cu", "Cu", "Cu", "Cu", "Cu", "Cu", "Cu", "Au", "Au", "Au", "Au", "Au", "Au", "Au", "Cu", "Cu", "Cu", "Cu", "Cu", "Cu", "Cu", "Au", "Au", "Au", "Au", "Au", "Au", "Au", "Cu", "Cu", "Cu", "Cu", "Cu", "Cu", "Cu", "Au", "Au", "Au", "Au", "Au", "Au", "Au", "Cu", "Cu", "Cu", "Cu", "Cu", "Cu", "Cu", "Au", "Au", "Au", "Au", "Au", "Au", "Au"], "positions_angstrom": [[-4.155, 0.891, 5.501], [-12.227, 0.891, 5.501], [-7.952, 0.891, 5.5], [-16.024, 0.891, 5.5], [-2.018, 0.109, 6.211], [-10.09, 0.109, 6.211], [-6.054, 3.338, 6.114], [-14.126, 3.338, 6.114], [-16.042, 2.668, 6.434], [-7.97, 2.668, 6.434], [-4.138, 2.668, 6.433], [-12.209, 2.668, 6.433], [-2.018, 2.457, 6.499], [-10.09, 2.457, 6.499], [-6.055, 5.635, 6.536], [-14.126, 5.635, 6.536], [-3.653, 4.466, 7.526], [-11.725, 4.466, 7.526], [-0.382, 4.466, 7.526], [-8.454, 4.466, 7.526], [-4.447, 1.719, 8.154], [-12.518, 1.719, 8.154], [-7.659, 1.718, 8.153], [-15.73, 1.718, 8.153], [-2.019, 2.933, 8.971], [-10.09, 2.933, 8.971], [-6.054, 5.099, 9.076], [-14.125, 5.099, 9.076], [-16.12, 5.636, 9.234], [-8.049, 5.636, 9.234], [-4.059, 5.636, 9.233], [-12.13, 5.636, 9.233], [-2.018, 0.529, 9.326], [-10.09, 0.529, 9.326], [-6.054, 2.774, 9.602], [-14.125, 2.774, 9.602], [-3.618, 3.99, 10.446], [-11.69, 3.99, 10.446], [-0.418, 3.99, 10.446], [-8.489, 3.99, 10.446], [-4.428, 1.151, 10.993], [-12.489, 1.149, 10.996], [-7.682, 1.158, 10.988], [-15.747, 1.151, 10.981], [-2.021, 5.619, 11.843], [-10.1, 5.618, 11.852], [-6.052, 3.358, 12.041], [-14.123, 3.351, 12.044], [-0.018, 2.817, 12.17], [-8.09, 2.826, 12.187], [-4.022, 2.829, 12.177], [-12.09, 2.824, 12.189], [-2.022, 2.293, 12.329], [-10.09, 2.293, 12.374], [-6.058, 0.077, 12.423], [-14.122, 0.073, 12.424], [-3.646, 4.557, 13.303], [-11.717, 4.542, 13.317], [-0.393, 4.56, 13.258], [-8.447, 4.588, 13.252], [-4.408, 1.716, 13.946], [-12.49, 1.682, 13.939], [-7.672, 1.696, 13.929], [-15.757, 1.674, 13.902], [-2.036, 2.829, 14.812], [-10.124, 2.814, 14.862], [-6.042, 5.237, 14.813], [-14.14, 5.221, 14.804], [-0.075, 5.569, 14.973], [-8.14, 5.589, 14.976], [-3.958, 5.61, 15.017], [-12.06, 5.586, 15.044], [-2.003, 0.517, 15.129], [-10.089, 0.483, 15.16], [-6.043, 2.933, 15.26], [-14.148, 2.906, 15.241], [-3.816, 3.864, 16.04], [-11.992, 3.792, 16.016], [-0.21, 3.772, 15.901], [-8.229, 3.779, 15.872], [-0.881, 6.305, 18.149], [-14.867, 7.765, 18.231], [-3.493, 9.99, 17.915], [-7.868, 7.074, 18.164], [-5.654, 8.565, 18.291], [-10.214, 5.531, 18.123], [-12.368, 9.537, 17.932], [-3.276, 7.22, 18.058], [-0.985, 8.987, 18.073], [-5.634, 5.845, 17.963], [-10.171, 8.143, 18.216], [-7.92, 9.868, 18.073], [-12.543, 6.667, 17.954], [-14.762, 4.967, 18.138], [-1.823, 7.819, 20.249], [-15.713, 9.429, 20.299], [-4.185, 6.134, 20.272], [-8.722, 8.668, 20.322], [-6.451, 10.21, 20.23], [-11.134, 6.974, 20.328], [-13.331, 5.445, 20.291], [-1.885, 4.977, 20.207], [-15.673, 6.552, 20.385], [-4.125, 9.006, 20.328], [-8.767, 5.783, 20.316], [-6.452, 7.347, 20.391], [-11.067, 9.85, 20.284], [-13.367, 8.3, 20.267], [-0.415, 5.391, 22.497], [-14.252, 7.01, 22.497], [-2.721, 9.437, 22.497], [-7.334, 6.2, 22.497], [-5.027, 7.819, 22.497], [-9.64, 10.247, 22.497], [-11.946, 8.628, 22.497], [-2.721, 6.605, 22.497], [-0.415, 8.224, 22.497], [-5.027, 4.987, 22.497], [-9.64, 7.414, 22.497], [-7.334, 9.033, 22.497], [-11.946, 5.796, 22.497], [-14.252, 9.842, 22.497], [-1.322, 6.983, 24.713], [-15.159, 8.602, 24.713], [-3.629, 5.365, 24.713], [-8.241, 7.792, 24.713], [-5.935, 9.411, 24.713], [-10.547, 6.174, 24.713], [-12.853, 10.22, 24.713], [-1.322, 9.815, 24.713], [-15.159, 5.769, 24.713], [-3.629, 8.197, 24.713], [-8.241, 4.96, 24.713], [-5.935, 6.578, 24.713], [-10.547, 9.006, 24.713], [-12.853, 7.388, 24.713]]}, "run_times": ["search of a film's placings with PET-MAD (136 atoms): 79 s on 16 vCPUs (Intel Xeon).", "r²SCAN+rVV10 relaxation of a slab, 5 runs (56 to 136 atoms): 82 to 1,640 s each on 16 vCPUs (AMD EPYC, Intel Xeon).", "r²SCAN+rVV10 levels of a slab (136 atoms): 187 s on 16 vCPUs (AMD EPYC)."]}